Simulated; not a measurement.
{"formula": "Ti4NbSiSb2", "space_group": "I4/mcm", "property": "Mössbauer parameters", "of": {"nucleus": "121Sb"}, "method": {"name": "r²SCAN", "program": "dft", "known_error": "In our tests its isomer shifts missed 16 measured ones by 0.5 mm/s on average, and its quadrupole couplings missed 83 measured ones of various elements, three of them Sb's, by 10% in the median."}, "notes": ["The parameters are for atoms at rest. Velocities are for the γ ray of 37.13 keV. The coupling is eQVzz, for the ground level's tabulated quadrupole moment Q of −543 mb (Stone, IAEA, INDC(NDS)-0833, 2021).", "The isomer shift is against InSb, from the density at the nucleus by a straight line that is fitted to the measured shifts of 16 sites. In our tests that line put InSb itself at +0.47 mm/s, and not at zero. How well it ranks similar crystals hasn't been tested.", "Spin–orbit coupling is left out, which can move the gradients at and beside Sb. In our tests it moved some heavy elements' by next to nothing, and Bi's in Bi₂Se₃ by over half."], "values": {"sites": {"Sb": {"isomer_shift_mm_per_s": 2.25, "quadrupole_coupling_mm_per_s": -6.52, "Vzz_1e21_V_per_m2": 14.9, "asymmetry": 0.45, "Vzz_axis": "along c"}}}, "structure": {"cell": {"a": 10.398, "c": 5.182}, "sites": [["Ti", "16k", 0.0694, 0.2107, 0], ["Nb", "4b", 0, 0.5, 0.25], ["Si", "4a", 0, 0, 0.25], ["Sb", "8h", 0.1691, 0.6691, 0]], "relaxed_in": "r²SCAN", "starting_structure": "a calculated one, made by putting other elements into a structure from the Materials Project or the Crystallography Open Database and relaxing it with the learned potential PET-OMat"}, "ground_state": {"method": "r²SCAN", "program": "dft", "energy_above_hull_meV_per_atom": 24, "magnetic_order": "none"}, "notes_on_the_results": {"notes": ["By Löwdin's projections, Sb's valence shell holds 1.48 s and 3.75 p electrons, of which the p orbital along the axis of Vzz holds 1.21 electrons, and the two across it 1.27 each on average. These counts move charge from anions to cations, so they compare only between sites with like neighbours, and to about 0.03 electron. In our tests an imbalance of under 0.2 electron followed the gradient poorly. In a few test crystals an s electron was worth about −19 mm/s of shift, and a p electron +1."]}, "run_times": {"this_property": ["r²SCAN single point with electric field gradients (16 atoms, 648 k-points): 16 s on 16 vCPUs (AMD EPYC).", "r²SCAN single point with electric field gradients (16 atoms, 320 k-points): 23 s on 4 vCPUs (AMD EPYC).", "r²SCAN single point (16 atoms, 320 k-points): 46 s on 4 vCPUs (AMD EPYC).", "Together these used 8.9 vCPU-minutes."]}}